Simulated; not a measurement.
{"formula": "YMnS3", "space_group": "Pnma", "property": "magnetic ground state among collinear orders", "method": {"name": "r²SCAN", "program": "dft", "known_error": "On metals of V to Ni other than oxides and halides in our tests, it told rightly whether a magnet has a net moment or is an antiferromagnet in 82 of 96, made strong magnets' net moments 14% too large on average, and gave moments to 13 of 22 that have no magnetic order. Its competing phases and elements may have used any of our builds. Put on one zero, their energies agreed within 0.13 meV per atom in nine of ten, but about one magnetic run in fifty ended in another state."}, "notes": ["The moments are spins alone, and a site's is that within a sphere whose radius is about 0.4 of its atom's shortest bond.", "A label such as S1 counts that element's sites, in the structure's order.", "Plain r²SCAN's moments in the antiferromagnetic metals that we tested were about right where the measured ones are large, but 1 to 2 μB too high where those are about 2 μB or less. Plain r²SCAN also gives moments, small or large, to many metals that have no magnetic order.", "Without a U, r²SCAN can turn an insulating sulfide or selenide with moments into a metal, as r²SCAN did GaV₄S₈ in our tests, though most such metals had no gap in HSE06 either."], "caution": "Some of these results are doubtful; see the notes after them.", "values": {"magnetic_order": "antiferromagnetic", "kind_of_order_is_decided_in_this_method": false, "net_moment_μB_per_formula_unit": 0.0, "site_moments_μB": {"Mn": [3.62, -3.62], "S1": [0.06, -0.06]}, "list_of_orders": [{"order": "parallel spins", "energy_meV_per_magnetic_atom": 0}, {"order": "the ground state's order (spins opposed in all of the Mn–Mn pairs at 3.36 Å, all at 5.73 Å, all at 6.32 Å and none at 6.34 Å)", "energy_meV_per_magnetic_atom": 14.6}, {"order": "spins opposed in all of the Mn–Mn pairs at 3.36 Å, none at 5.73 Å, all at 6.32 Å and half at 6.34 Å", "energy_meV_per_magnetic_atom": 24}, {"order": "spins opposed in half of the Mn–Mn pairs at 3.36 Å, half at 5.73 Å, half at 6.32 Å and all at 6.34 Å", "energy_meV_per_magnetic_atom": 27}]}, "structure": {"cell": {"a": 7.717, "b": 3.794, "c": 12.698}, "sites": [["Y", "4c", 0.085, 0.25, 0.1686], ["Mn", "4c", 0.3463, 0.25, 0.9491], ["S", "4c", 0.2004, 0.25, 0.7881], ["S", "4c", 0.3465, 0.25, 0.5118], ["S", "4c", 0.4767, 0.25, 0.1138]], "relaxed_in": "r²SCAN", "starting_structure": "a calculated one from the Alexandria database"}, "ground_state": {"method": "r²SCAN", "program": "dft", "energy_above_hull_meV_per_atom": 82}, "notes_on_the_results": {"notes": ["By their coarse meshes of k-points, the list's energies can be several meV off.", "In a separate calculation of its elastic constants at 0 K, a strain lowered the structure's energy, so it came out mechanically unstable. These values are for it undistorted.", "Another structure of this formula, one from Alexandria in space group Pnma too but with its atoms arranged differently, lies 67 meV per atom below the crystal.", "The magnetic order is undecided, since the lowest states are too close to rank with confidence. One of them has a net moment of 4.0 μB per formula unit, and the values are for another. Spins are opposed in all of the Mn–Mn pairs at 3.30 Å and in none at 3.79 Å. The spins form alternating (100) layers, 1.5 to 2.4 Å apart.", "This is the lowest state found from 11 collinear starts. The list's distances and energies, per Mn, are from rougher runs with fewer k-points, on the structure relaxed from parallel spins. With the two compared states relaxed and with the full k-points, this state lies 2.2 meV per Mn below parallel spins. The list leaves out further states, from +49 up.", "This order ends lower than in the list, after a relaxation that shifts atoms by up to 0.05 Å."]}}